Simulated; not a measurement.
{"series": "Core levels after a step on several surfaces: SiPh(OMe)₃ binds at X–H and loses OMe as MeOH", "what_changes": "the surface", "about": "These values are gathered from the members' own records, and the series may have further members that aren't given here. A pair of members is compared in the methods that have both. The methods disagree on it if two put it in opposite orders, each by more than any stated margin, and it's otherwise too close to tell if one is within that margin. Signs are counted likewise. A percentage is null where the mean size is within the margin. Agreement between methods doesn't show that they're right.", "quantities": [{"quantity": "Si 2p3/2 binding energy from the clean face's vacuum level, in eV", "methods_and_checks": ["Plane-wave PAW DFT in VASP 6.6.1, as the difference of total energies with and without a core hole, corrected on a surface for the hole's periodic images. Each functional takes the same structure, which r²SCAN+rVV10 in our DFT code relaxed, mostly from a learned potential's proposal. Each element's binding energies are tied to one measured line, so the functionals' agreement on their size shows little, and it's their changes between members that test them. The runs have a frozen core, and on our test molecules r²SCAN's 2p shifts of Al, Si, P and S were on average 6 to 7% larger than all-electron PySCF's, by up to 0.6 eV, and some metals' were off by as large a share or more. A small shift whose initial- and final-state parts nearly cancel can be off by a larger one. A member with unlike atoms of an element gives the sort that its note names. Unless the quantity names an element, that atom can be of another element from one member to the next, as the one that binds comes first. Outside metals each face has its own zero, its vacuum level, so a change of binding energy between faces includes that of their potentials, and spectra wouldn't show it as it stands. Members can differ in their site and coverage, and their own records have the known errors."], "members": [{"member": "Si(100)-(2×1), with one H on each dimer atom", "note": "2p3/2 of Si in C8H11O2Si, bonded to 2 O and C, and to Si of the surface; its sort is unchecked against measurements", "r²SCAN": 105.57, "HSE06": 105.62, "PBEsol": 105.5}, {"member": "amorphous SiO₂ with 4.1 OH per nm²", "note": "2p3/2 of Si in C8H11O2Si, bonded to 2 O and C, and to O of the surface; its sort is unchecked against measurements", "r²SCAN": 107.79, "HSE06": 107.85, "PBEsol": 107.64}, {"member": "hydroxylated monoclinic HfO₂(-111), with 2.3 terminal OH and 2.3 bridging OH per nm²", "note": "2p3/2 of Si in C8H11O2Si, bonded to 2 O and C, and to 2 O of the surface; its sort is unchecked against measurements", "r²SCAN": 106.73, "HSE06": 106.8, "PBEsol": 106.56}, {"member": "hydroxylated α-Al₂O₃(0001), with 15.3 bridging OH per nm²", "note": "2p3/2 of Si in C8H11O2Si, bonded to 2 O and C, and to O of the surface; its sort is unchecked against measurements", "r²SCAN": 106.31, "HSE06": 106.36, "PBEsol": 106.18}, {"member": "α-cristobalite SiO₂(101) with 4.9 single silanols per nm²", "note": "2p3/2 of Si in C8H11O2Si, bonded to 2 O and C, and to O of the surface; its sort is unchecked against measurements", "r²SCAN": 107.88, "HSE06": 107.94, "PBEsol": 107.73}, {"member": "β-Si₃N₄(0001) with 6.0 NH₂ and 6.0 NH per nm²", "note": "2p3/2 of Si in C8H11O2Si, bonded to 2 O and C, and to N of the surface; its sort is unchecked against measurements", "r²SCAN": 105.68, "HSE06": 105.72, "PBEsol": 105.55}], "agreement": {"margin": 0.1, "all methods": {"on_each_member's_sign": {"agree": 6, "disagree": 0}, "on_each_pair's_order": {"agree": 13, "disagree": 0, "too_close_to_tell": 2}}, "HSE06 against r²SCAN": {"on_each_member's_sign": {"agree": 6, "disagree": 0}, "on_each_pair's_order": {"agree": 13, "disagree": 0, "too_close_to_tell": 2}, "mean_difference": 0.055, "mean_absolute_difference_as_percent_of_the_mean_size": 0.1, "mean_absolute_difference_in_changes_between_members_as_percent_of_their_mean_size": 1.0}, "PBEsol against r²SCAN": {"on_each_member's_sign": {"agree": 6, "disagree": 0}, "on_each_pair's_order": {"agree": 13, "disagree": 0, "too_close_to_tell": 2}, "mean_difference": -0.133, "mean_absolute_difference_as_percent_of_the_mean_size": 0.1, "mean_absolute_difference_in_changes_between_members_as_percent_of_their_mean_size": 3.2}}}, {"quantity": "O 1s binding energy from the clean face's vacuum level, in eV", "methods_and_checks": ["Plane-wave PAW DFT in VASP 6.6.1, as the difference of total energies with and without a core hole, corrected on a surface for the hole's periodic images. Each functional takes the same structure, which r²SCAN+rVV10 in our DFT code relaxed, mostly from a learned potential's proposal. Each element's binding energies are tied to one measured line, so the functionals' agreement on their size shows little, and it's their changes between members that test them. The runs have a frozen core, and on our test molecules r²SCAN's 2p shifts of Al, Si, P and S were on average 6 to 7% larger than all-electron PySCF's, by up to 0.6 eV, and some metals' were off by as large a share or more. A small shift whose initial- and final-state parts nearly cancel can be off by a larger one. A member with unlike atoms of an element gives the sort that its note names. Unless the quantity names an element, that atom can be of another element from one member to the next, as the one that binds comes first. Outside metals each face has its own zero, its vacuum level, so a change of binding energy between faces includes that of their potentials, and spectra wouldn't show it as it stands. Members can differ in their site and coverage, and their own records have the known errors."], "members": [{"member": "Si(100)-(2×1), with one H on each dimer atom", "note": "1s of O in C8H11O2Si, bonded to C and Si; its sort is unchecked against measurements", "r²SCAN": 536.77, "HSE06": 536.73, "PBEsol": 536.82}, {"member": "amorphous SiO₂ with 4.1 OH per nm²", "note": "1s of O in C8H11O2Si, bonded to C and Si; the mean of 1 at 538.15 and 1 at 538.39 in r²SCAN; its sort is unchecked against measurements", "r²SCAN": 538.27, "HSE06": 538.26, "PBEsol": 538.33}, {"member": "hydroxylated monoclinic HfO₂(-111), with 2.3 terminal OH and 2.3 bridging OH per nm²", "note": "1s of O in C8H11O2Si, bonded to C and Si, and to Hf of the surface; its sort is unchecked against measurements", "r²SCAN": 537.11, "HSE06": 537.09, "PBEsol": 537.18}, {"member": "hydroxylated α-Al₂O₃(0001), with 15.3 bridging OH per nm²", "note": "1s of O in C8H11O2Si, bonded to C and Si; its sort is unchecked against measurements", "r²SCAN": 536.93, "HSE06": 536.89, "PBEsol": 537.0}, {"member": "α-cristobalite SiO₂(101) with 4.9 single silanols per nm²", "note": "1s of O in C8H11O2Si, bonded to C and Si; its sort is unchecked against measurements", "r²SCAN": 538.28, "HSE06": 538.25, "PBEsol": 538.35}, {"member": "β-Si₃N₄(0001) with 6.0 NH₂ and 6.0 NH per nm²", "note": "1s of O in C8H11O2Si, bonded to C and Si; its sort is unchecked against measurements", "r²SCAN": 536.45, "HSE06": 536.42, "PBEsol": 536.51}], "agreement": {"margin": 0.1, "all methods": {"on_each_member's_sign": {"agree": 6, "disagree": 0}, "on_each_pair's_order": {"agree": 14, "disagree": 0, "too_close_to_tell": 1}}, "HSE06 against r²SCAN": {"on_each_member's_sign": {"agree": 6, "disagree": 0}, "on_each_pair's_order": {"agree": 14, "disagree": 0, "too_close_to_tell": 1}, "mean_difference": -0.0283, "mean_absolute_difference_as_percent_of_the_mean_size": 0.0, "mean_absolute_difference_in_changes_between_members_as_percent_of_their_mean_size": 1.5}, "PBEsol against r²SCAN": {"on_each_member's_sign": {"agree": 6, "disagree": 0}, "on_each_pair's_order": {"agree": 14, "disagree": 0, "too_close_to_tell": 1}, "mean_difference": 0.0633, "mean_absolute_difference_as_percent_of_the_mean_size": 0.0, "mean_absolute_difference_in_changes_between_members_as_percent_of_their_mean_size": 1.0}}}, {"quantity": "C 1s binding energy from the clean face's vacuum level, in eV", "methods_and_checks": ["Plane-wave PAW DFT in VASP 6.6.1, as the difference of total energies with and without a core hole, corrected on a surface for the hole's periodic images. Each functional takes the same structure, which r²SCAN+rVV10 in our DFT code relaxed, mostly from a learned potential's proposal. Each element's binding energies are tied to one measured line, so the functionals' agreement on their size shows little, and it's their changes between members that test them. The runs have a frozen core, and on our test molecules r²SCAN's 2p shifts of Al, Si, P and S were on average 6 to 7% larger than all-electron PySCF's, by up to 0.6 eV, and some metals' were off by as large a share or more. A small shift whose initial- and final-state parts nearly cancel can be off by a larger one. A member with unlike atoms of an element gives the sort that its note names. Unless the quantity names an element, that atom can be of another element from one member to the next, as the one that binds comes first. Outside metals each face has its own zero, its vacuum level, so a change of binding energy between faces includes that of their potentials, and spectra wouldn't show it as it stands. Members can differ in their site and coverage, and their own records have the known errors."], "members": [{"member": "Si(100)-(2×1), with one H on each dimer atom", "note": "1s of C in C8H11O2Si, bonded to 3 H and O; its sort is unchecked against measurements", "r²SCAN": 291.19, "HSE06": 291.21, "PBEsol": 291.08}, {"member": "amorphous SiO₂ with 4.1 OH per nm²", "note": "1s of C in C8H11O2Si, bonded to 2 C and Si; its sort is unchecked against measurements", "r²SCAN": 289.56, "HSE06": 289.63, "PBEsol": 289.68}, {"member": "hydroxylated monoclinic HfO₂(-111), with 2.3 terminal OH and 2.3 bridging OH per nm²", "note": "1s of C in C8H11O2Si, bonded to 3 H and O; its sort is unchecked against measurements", "r²SCAN": 291.0, "HSE06": 291.04, "PBEsol": 290.91}, {"member": "hydroxylated α-Al₂O₃(0001), with 15.3 bridging OH per nm²", "note": "1s of C in C8H11O2Si, bonded to 2 C and Si; its sort is unchecked against measurements", "r²SCAN": 288.79, "HSE06": 288.88, "PBEsol": 288.94}, {"member": "α-cristobalite SiO₂(101) with 4.9 single silanols per nm²", "note": "1s of C in C8H11O2Si, bonded to 3 H and O; its sort is unchecked against measurements", "r²SCAN": 292.2, "HSE06": 292.22, "PBEsol": 292.1}, {"member": "β-Si₃N₄(0001) with 6.0 NH₂ and 6.0 NH per nm²", "note": "1s of C in C8H11O2Si, bonded to 3 H and O; its sort is unchecked against measurements", "r²SCAN": 290.69, "HSE06": 290.71, "PBEsol": 290.59}], "agreement": {"margin": 0.1, "all methods": {"on_each_member's_sign": {"agree": 6, "disagree": 0}, "on_each_pair's_order": {"agree": 15, "disagree": 0}}, "HSE06 against r²SCAN": {"on_each_member's_sign": {"agree": 6, "disagree": 0}, "on_each_pair's_order": {"agree": 15, "disagree": 0}, "mean_difference": 0.0433, "mean_absolute_difference_as_percent_of_the_mean_size": 0.0, "mean_absolute_difference_in_changes_between_members_as_percent_of_their_mean_size": 2.3}, "PBEsol against r²SCAN": {"on_each_member's_sign": {"agree": 6, "disagree": 0}, "on_each_pair's_order": {"agree": 15, "disagree": 0}, "mean_difference": -0.0217, "mean_absolute_difference_as_percent_of_the_mean_size": 0.0, "mean_absolute_difference_in_changes_between_members_as_percent_of_their_mean_size": 8.9}}}, {"quantity": "shift from the substrate's own line, of a surface atom that the species has changed, in eV", "methods_and_checks": ["Plane-wave PAW DFT in VASP 6.6.1, as the difference of total energies with and without a core hole, corrected on a surface for the hole's periodic images. Each functional takes the same structure, which r²SCAN+rVV10 in our DFT code relaxed, mostly from a learned potential's proposal. Each element's binding energies are tied to one measured line, so the functionals' agreement on their size shows little, and it's their changes between members that test them. The runs have a frozen core, and on our test molecules r²SCAN's 2p shifts of Al, Si, P and S were on average 6 to 7% larger than all-electron PySCF's, by up to 0.6 eV, and some metals' were off by as large a share or more. A small shift whose initial- and final-state parts nearly cancel can be off by a larger one. A member with unlike atoms of an element gives the sort that its note names. Unless the quantity names an element, that atom can be of another element from one member to the next, as the one that binds comes first. Outside metals each face has its own zero, its vacuum level, so a change of binding energy between faces includes that of their potentials, and spectra wouldn't show it as it stands. Members can differ in their site and coverage, and their own records have the known errors."], "members": [{"member": "Si(100)-(2×1), with one H on each dimer atom", "note": "2p3/2 of surface Si bonded to 3 Si, and to Si of the species; its sort is unchecked against measurements", "r²SCAN": -0.06, "HSE06": -0.04, "PBEsol": -0.05}, {"member": "amorphous SiO₂ with 4.1 OH per nm²", "note": "1s of surface O bonded to Si, and to Si of the species; its sort is unchecked against measurements", "r²SCAN": 0.08, "HSE06": 0.09, "PBEsol": 0.13}, {"member": "hydroxylated monoclinic HfO₂(-111), with 2.3 terminal OH and 2.3 bridging OH per nm²", "note": "4f7/2 of surface Hf bonded to 6 O, and to O of the species; its sort is unchecked against measurements", "r²SCAN": 0.05, "HSE06": 0.06, "PBEsol": 0.04}, {"member": "hydroxylated α-Al₂O₃(0001), with 15.3 bridging OH per nm²", "note": "1s of surface O bonded to 2 Al, and to Si of the species; its sort is unchecked against measurements", "r²SCAN": 1.03, "HSE06": 1.04, "PBEsol": 1.0}, {"member": "α-cristobalite SiO₂(101) with 4.9 single silanols per nm²", "note": "1s of surface O bonded to Si, and to Si of the species; its sort is unchecked against measurements", "r²SCAN": 0.01, "HSE06": -0.01, "PBEsol": 0.02}, {"member": "β-Si₃N₄(0001) with 6.0 NH₂ and 6.0 NH per nm²", "note": "1s of surface N bonded to H and Si, and to Si of the species; its sort is unchecked against measurements", "r²SCAN": 0.95, "HSE06": 0.96, "PBEsol": 0.9}], "agreement": {"margin": 0.1, "all methods": {"on_each_member's_sign": {"agree": 2, "disagree": 0, "too_close_to_tell": 4}, "on_each_pair's_order": {"agree": 9, "disagree": 0, "too_close_to_tell": 6}}, "HSE06 against r²SCAN": {"on_each_member's_sign": {"agree": 2, "disagree": 0, "too_close_to_tell": 4}, "on_each_pair's_order": {"agree": 9, "disagree": 0, "too_close_to_tell": 6}, "mean_difference": 0.00667, "mean_absolute_difference_as_percent_of_the_mean_size": 3.7, "mean_absolute_difference_in_changes_between_members_as_percent_of_their_mean_size": 2.4}, "PBEsol against r²SCAN": {"on_each_member's_sign": {"agree": 2, "disagree": 0, "too_close_to_tell": 4}, "on_each_pair's_order": {"agree": 9, "disagree": 0, "too_close_to_tell": 6}, "mean_difference": -0.00333, "mean_absolute_difference_as_percent_of_the_mean_size": 7.3, "mean_absolute_difference_in_changes_between_members_as_percent_of_their_mean_size": 7.7}}}]}